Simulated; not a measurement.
{"formula": "Cr2ZnC", "space_group": "P6_3/mmc", "property": "magnetic ground state among collinear orders", "method": {"name": "r²SCAN", "program": "dft", "known_error": "On metals of V to Ni other than oxides and halides in our tests, it told rightly whether a magnet has a net moment or is an antiferromagnet in 82 of 96, made strong magnets' net moments 14% too large on average, and gave moments to 13 of 22 that have no magnetic order. Its competing phases and elements may have used any of our builds. Put on one zero, their energies agreed within 0.13 meV per atom in nine of ten, but about one magnetic run in fifty ended in another state."}, "notes": ["The moments are spins alone, and a site's is that within a sphere whose radius is about 0.4 of its atom's shortest bond.", "r²SCAN puts the magnetic metals Cr, Fe and Co too low in energy beside many of their compounds, so one that has been made can seem unstable, most of all where that element is among its competing phases.", "Plain r²SCAN's moments in the antiferromagnetic metals that we tested were about right where the measured ones are large, but 1 to 2 μB too high where those are about 2 μB or less. Plain r²SCAN also gives moments, small or large, to many metals that have no magnetic order."], "caution": "Some of these results are doubtful; see the notes after them.", "structure": {"cell": {"a": 2.847, "c": 12.877}, "sites": [["Cr", "4f", "1/3", "2/3", 0.5851], ["Zn", "2c", "1/3", "2/3", 0.25], ["C", "2a", 0, 0, 0]], "relaxed_in": "r²SCAN", "starting_structure": "a calculated one from the Open Quantum Materials Database"}, "values": {"magnetic_order": "antiferromagnetic", "kind_of_order_is_decided_in_this_method": true, "net_moment_μB_per_formula_unit": 0.0, "site_moments_μB": {"Cr": [1.45, -1.45], "C": [0.11, -0.11]}, "list_of_orders": [{"order": "the ground state's order (spins opposed in 2/3 of the Cr–Cr pairs at 2.66 Å and all at 4.26 Å)", "energy_meV_per_magnetic_atom": -64}, {"order": "spins opposed in 2/3 of the Cr–Cr pairs at 2.66 Å and none at 4.26 Å (1.1 μB on Cr)", "energy_meV_per_magnetic_atom": -29}, {"order": "spins opposed in none of the Cr–Cr pairs at 2.66 Å and all at 4.26 Å (0.9 μB on Cr)", "energy_meV_per_magnetic_atom": -22}, {"order": "spins opposed in 1/3 of the Cr–Cr pairs at 2.66 Å and none at 4.26 Å", "energy_meV_per_magnetic_atom": -10.4}, {"order": "spins opposed in all of the Cr–Cr pairs at 2.66 Å and all at 4.26 Å", "energy_meV_per_magnetic_atom": -2.9}, {"order": "parallel spins (0.7 μB on Cr)", "energy_meV_per_magnetic_atom": 0}]}, "ground_state": {"method": "r²SCAN", "program": "dft", "energy_above_hull_meV_per_atom": 73}, "notes_on_the_results": {"notes": ["By their coarse meshes of k-points, the list's energies can be several meV off.", "Spins are opposed in 2/3 of the Cr–Cr pairs at 2.74 Å and in 2/3 at 2.85 Å.", "This is the lowest state found from 16 collinear starts. The list's distances and energies, per Cr, are from rougher runs with fewer k-points, on the structure relaxed from parallel spins. With the two compared states relaxed and with the full k-points, this state lies 96 meV per Cr below parallel spins. The list leaves out further states, from −6.1 up.", "In its magnetic order, a distortion strains the crystal by up to 0.5% and shifts atoms by up to 0.05 Å, which is averaged out in the structure that is given."]}}